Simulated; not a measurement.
{"formula": "MnOF", "space_group": "Imma", "property": "phonon spectrum", "method": {"name": "harmonic phonons by finite displacements in r²SCAN+U", "program": "The DFT code for the forces and phonopy 4.13 for the interpolation, with our own scripts for the force constants and sums", "known_error": "In our tests of r²SCAN on magnetic insulators, mostly with a U, the highest optical frequency at Γ, without any longitudinal shift, was typically 1% from the measured one and at worst 35% (17 crystals), and the entropy, which lacks the spins' part, up to 22% too low (4)."}, "notes": ["The force constants are from frozen waves at 6 distinct wavevectors, on a superlattice that is at least 7 Å across.", "Its magnetic state has less symmetry than its space group, as has any distortion that comes with it, which can split modes, and where it makes two kinds of one named point, the softer is listed.", "The LO–TO splitting is from Born charges and ε∞ found by perturbation theory with PBEsol+U, on the crystal as relaxed in PBEsol+U, with a U of 3.9 eV on Mn, so the longitudinal modes and the highest frequency are less sure than the rest.", "The optical frequencies at Γ are without the shift of the longitudinal modes.", "On a superlattice under 10 Å across the displacements may be off by 5% or more, since it has few of the long waves on which they rest.", "The sums over the modes are given whether or not the crystal survives to each temperature, and leave out anharmonicity, thermal expansion and the spins' part.", "An instability between the calculated wavevectors could be missed, as could a weak one to a uniform strain.", "The Debye temperature is that of a Debye spectrum with the same mean frequency, and can lie far from the usual one, which rests on the sound waves.", "Wavevectors q are in the reciprocal axes of the conventional cell.", "The remaining notes are on the crystal's structure and ground state.", "In our tests on oxides, the gap in r²SCAN with a U missed measured ones by 0.5 eV on average, and was about as often too wide as too narrow.", "r²SCAN+U can choose the wrong magnetic order, or give one to a crystal that really has none."], "caution": "Some of these results are doubtful; see the notes after them.", "values": {"has_imaginary_modes": false, "highest_frequency_cm-1": 789, "optical_frequencies_at_gamma_cm-1": [147, 155, 167, 228, 235, 255, 269, 322, 376, 422, 445, 574, 596, 613, 675], "highest_longitudinal_frequency_at_gamma_cm-1": 789, "frequencies_at_zone_boundary_cm-1": {"q = (0, 0, 1)": [68, 88, 128, 129, 164, 165, 173, 243, 251, 254, 279, 384, 412, 538, 575, 614, 669, 675], "q = (0, 1/2, 1/2)": [75, 82, 159, 170, 176, 180, 198, 249, 260, 266, 343, 363, 444, 489, 571, 613, 626, 674], "q = (1/2, 1/2, 0)": [90, 90, 194, 195, 204, 204, 243, 244, 332, 333, 383, 384, 414, 416, 565, 566, 735, 736], "q = (1/2, 0, 1/2)": [98, 141, 144, 175, 200, 214, 217, 245, 250, 373, 381, 384, 406, 412, 559, 576, 733, 752]}, "dispersion_cm-1": {"(ζ, 0, 0)": {"ζ = 0": [0, 0, 0, 147, 155, 167, 233, 235, 255, 269, 322, 376, 421, 445, 574, 596, 675, 789], "ζ = 1/4*": [58, 86, 147, 167, 174, 179, 237, 248, 278, 315, 331, 374, 413, 432, 569, 572, 706, 780], "ζ = 1/2*": [97, 145, 165, 174, 189, 195, 215, 246, 267, 370, 373, 394, 403, 412, 562, 575, 734, 751], "ζ = 3/4*": [102, 135, 139, 151, 170, 208, 217, 240, 252, 265, 358, 378, 406, 434, 571, 595, 718, 736], "ζ = 1": [68, 88, 128, 129, 164, 165, 173, 243, 251, 254, 279, 384, 412, 538, 575, 614, 669, 675]}, "(0, ζ, 0)": {"ζ = 0": [0, 0, 0, 147, 155, 167, 228, 255, 269, 322, 376, 418, 422, 445, 574, 596, 613, 675], "ζ = 1/4*": [43, 54, 93, 155, 172, 183, 220, 255, 257, 312, 344, 415, 435, 456, 573, 600, 613, 674], "ζ = 1/2*": [75, 99, 146, 162, 177, 194, 198, 237, 265, 292, 300, 399, 441, 486, 571, 613, 618, 674], "ζ = 3/4*": [88, 107, 137, 144, 170, 174, 175, 244, 265, 267, 275, 383, 426, 522, 572, 613, 651, 675], "ζ = 1": [68, 88, 128, 129, 164, 165, 173, 243, 251, 254, 279, 384, 412, 538, 575, 614, 669, 675]}, "(0, 0, ζ)": {"ζ = 0": [0, 0, 0, 147, 155, 167, 228, 235, 255, 269, 322, 376, 445, 474, 574, 613, 675, 683], "ζ = 1/4*": [17, 28, 58, 144, 151, 167, 218, 235, 262, 270, 308, 377, 433, 495, 573, 613, 675, 680], "ζ = 1/2*": [38, 55, 111, 137, 144, 166, 199, 237, 269, 271, 279, 379, 421, 521, 572, 613, 675, 675], "ζ = 3/4*": [59, 78, 128, 136, 149, 166, 181, 243, 253, 263, 277, 382, 415, 535, 574, 614, 671, 675], "ζ = 1": [68, 88, 128, 129, 164, 165, 173, 243, 251, 254, 279, 384, 412, 538, 575, 614, 669, 675]}}, "density_of_states": {"bin_width_cm-1": 40, "percent_of_modes": [0, 2, 7, 10, 11, 8, 11, 5, 5, 7, 8, 2, 1, 0, 9, 2, 2, 3, 5, 0]}, "mean_frequency_cm-1": 339, "mean_frequency_by_element_cm-1": {"Mn": 281, "O": 450, "F": 287}, "debye_temperature_of_the_mean_frequency_K": 651, "widest_gap_cm-1": 21, "branch_groups": [{"branches": 14, "range_cm-1": [0, 538], "kinetic_energy_percent": {"F": 42, "Mn": 38, "O": 20}}, {"branches": 4, "range_cm-1": [559, 789], "kinetic_energy_percent": {"O": 79, "Mn": 18}}], "zero_point_energy_meV_per_atom": 63.1, "vibrational_free_energy_meV_per_atom": {"50 K": 63, "100 K": 61, "200 K": 52, "298 K": 35, "600 K": -54, "1000 K": -228}, "vibrational_entropy_J_per_K_mol_atoms": {"50 K": 1.1, "100 K": 4.8, "200 K": 13.1, "298 K": 20.2, "600 K": 35.4, "1000 K": 47.6}, "isochoric_heat_capacity_J_per_K_mol_atoms": {"50 K": 2.7, "100 K": 8.4, "200 K": 15.8, "298 K": 19.5, "600 K": 23.3, "1000 K": 24.3}, "isochoric_specific_heat_at_298_K_J_per_g_K": 0.652, "mean_on_site_force_constant_N_per_m": {"Mn": 339, "O": 242, "F": 108}, "rms_displacement_along_one_axis_at_298_K_Å": null, "rms_displacement_along_one_axis_at_0_K_Å": null, "rms_displacement_by_axis_at_298_K_Å": null}, "structure": {"cell": {"a": 3.757, "b": 4.312, "c": 9.229}, "sites": [["Mn", "4e", 0, 0.25, 0.1342], ["O", "4e", 0, 0.25, 0.3366], ["F", "4e", 0, 0.25, 0.9241]], "relaxed_in": "r²SCAN+U (U = 1.7 eV on Mn)", "starting_structure": "a calculated one from the Materials Project"}, "ground_state": {"method": "r²SCAN+U", "program": "dft", "energy_above_hull_meV_per_atom": 36, "magnetic_order": "antiferromagnetic"}, "notes_on_the_results": {"notes": ["The zone's boundary is listed only where a wave doubles the cell. The softest mode there has 64% of its kinetic energy on Mn, 23% on F and 12% on O, and moves the atoms mostly along b.", "Every element moves unusually far, at least in one direction, so the interpolation may have made a sound branch too soft. So the displacements are unsettled and may be far off, and the sums at 50 to 200 K are less sure than the rest.", "The forces are those of its calculated antiferromagnetic order at 0 K.", "The dispersion's lines are in the reciprocal axes of the conventional cell, and run from Γ up to the wave that doubles the primitive cell. A point with * is interpolated, which is least sure for the lowest branches, and can make a real mode imaginary. At ζ = 0 the longitudinal modes have their shift for that direction. On a superlattice under 10 Å across, a low mode with * can be off by half or more, as one was in our test of HfVGe. The moments make some equivalent directions unlike. Each line is only one of those, and its indices don't say which. Here the interpolation may well make the lowest modes too soft.", "The remaining notes are on the crystal's structure and ground state.", "The crystal's relaxation began in space group C2/m with 6 atoms in the primitive cell, and ended within 0.03 Å of the higher symmetry of space group Imma.", "Another structure of this formula, one from the Materials Project in space group Cmmm, lies 22 meV per atom below the crystal."]}, "run_times": {"this_property": ["r²SCAN+U single point, 49 runs (spin-polarised): from 11 s (12 atoms, 168 k-points) to 1.8 min (24 atoms, 84 k-points) on 16 vCPUs, summing to 24 min.", "PBEsol+U single point, 5 runs (12 atoms, spin-polarised): from 11 s (30 k-points, light settings) to 35 s (240 k-points) on 4 vCPUs (Intel Xeon), summing to 87 s.", "PBEsol+U search for the lowest filling of the orbitals, 2 runs (12 atoms, 24 k-points, spin-polarised, light settings): 9 to 11 s each on 4 vCPUs (Intel Xeon).", "PBEsol+U relaxation (12 atoms, 72 k-points, spin-polarised, 6 steps): 6 s on 16 vCPUs (AMD EPYC).", "PBEsol+U single point with band energies, 2 runs (12 atoms, 240 k-points, spin-polarised): 9 s (bands at 134 k-points) and 9 s (bands at 35 k-points) on 16 vCPUs.", "PBEsol+U DFPT permittivity and Born charges with their ground state (12 atoms, 108 k-points, further k-points of its own for the field's response, spin-polarised): 67 s on 16 vCPUs (Intel Xeon).", "phonopy, phonon spectrum and thermal properties from given force constants (6 atoms): 5 s on 4 vCPUs (AMD EPYC).", "phonopy, phonon density of states from given force constants (6 atoms): 4 s on 4 vCPUs (AMD EPYC).", "phonopy, phonon dispersion from given force constants (6 atoms): 3 s on 4 vCPUs (AMD EPYC).", "Together these used 6.9 vCPU-hours."]}}